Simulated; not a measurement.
{"formula": "AgCd2AlS4", "space_group": "I-42m", "property": "self-trapping of a carrier as a small polaron", "of": {"carrier": "hole"}, "method": {"name": "r²SCAN supercell at one k-point, searched from several distortions in PBEsol, with the carrier's self-interaction avoided by taking its energy from an orbital of the distorted, neutral cell and its forces from a run with a twentieth of it", "program": "VASP 6.6.1, with our DFT code for the permittivities", "known_error": "In 34 cases in oxides and halides, of which only three were free holes, it agreed with measurement on whether a carrier traps itself."}, "notes": ["A starting distortion around a single atom was calculated for S and Ag, and for no other element.", "The remaining notes are on the crystal's structure and ground state.", "r²SCAN puts Cu's and Ag's filled d levels too high, so such a compound's gap is typically 0.6 to 1.1 eV too narrow, and can close."], "values": {"trapping_energy_eV": 0.0}, "structure": {"cell": {"a": 5.818, "c": 10.997}, "sites": [["Ag", "2a", 0, 0, 0], ["Cd", "4d", 0, 0.5, 0.25], ["Al", "2b", 0, 0, 0.5], ["S", "8i", 0.2271, 0.2271, 0.3843]], "relaxed_in": "r²SCAN", "starting_structure": "a calculated one, made by putting other elements into a structure from the Materials Project or the Crystallography Open Database and relaxing it with the learned potential PET-OMat"}, "ground_state": {"method": "r²SCAN", "program": "our DFT code", "energy_above_hull_meV_per_atom": 0, "magnetic_order": "none"}, "notes_on_the_results": {"notes": ["The supercell has 48 atoms, and its images lie 10.7 Å apart. In that cell, at one mean-value k-point, away from Γ, VASP relaxed four starting distortions with PBEsol, in which none bound the hole, and then the likeliest of them with r²SCAN. In r²SCAN, at that k-point, the undistorted cell's highest filled orbital is 53% on S and 43% on Ag, counting only what lies within spheres about the atoms.", "No self-trapped hole was found. From the likeliest starting structure it spread too far to count as localised in both functionals, even when the forces that it exerts on the atoms were artificially increased. So the trapping energy is given as 0. A large polaron, wider than the cell, isn't ruled out."]}, "run_times": {"this_property": ["Our DFT code, r²SCAN single point (8 atoms, 75 k-points): 7 s on 4 vCPUs (AMD EPYC).", "Our DFT code, r²SCAN DFPT Γ-point phonons, permittivity and Born charges with their ground state (8 atoms, 75 k-points, further k-points of its own for the field's response): 75 s on 4 vCPUs (Intel Xeon 6975P-C).", "pydefect, finite-size charge corrections, 3 runs: 2 s each on 4 vCPUs (AMD EPYC), summing to 6 s."]}}